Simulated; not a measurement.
{"material": "amorphous Ta₆₁Ge₃₉ oxide", "nominal_atomic_percent": {"Ge": 11.8, "O": 69.74, "Ta": 18.46}, "how_its_cells_were_made": "The learned potential PET-MAD-S 1.6 cooled 6 melts of about 98 atoms (starting temperature 4000 to 4300 K) at 89 to 95 K/ps, with its pressure corrected to DFT's, to 45% of their starting temperature, and then to 300 K in a few ps. VASP, in r²SCAN+rVV10 without spin, then relaxed each glass's atoms and volume at 0 K. Springs kept the hot anions from pairing. So fast a quench leaves more disorder than a real glass has, and the composition may really crystallise or unmix.", "cells": 6, "density": {"method": "The volume that VASP's r²SCAN+rVV10 gave after the learned potential's quench.", "known_error": "It was 4% from the measured density (root mean square) in 45 oxide glasses and dense films.", "g_per_cm3": 6.08}, "thermal_conductivity": {"method": "Calculated by the harmonic theory of Allen and Feldman, in r²SCAN+rVV10 without spin, by our plane-wave PAW DFT code. That relaxed each cell's atoms again at its volume, to 0.003 eV/Å, and found its force constants by perturbation theory, at 500 eV and Γ. They were interpolated to 4×4×4 wavevectors, with the long-ranged forces of the Born charges. A mode's diffusivity sums its couplings to the others by the heat flux, and we gave that sum's delta function a Gaussian's standard deviation of 1.1 to 1.2 meV, which is four spacings of the lower half of the modes. The modes have Bose–Einstein statistics, and the structure is frozen at every temperature. Anharmonicity, the long free paths of sound waves, any electrons' heat and a film's interfaces are left out.", "known_error": "It usually reads low, and it failed its check on films. For about 55 bulk oxide glasses at room temperature, it gave a median 0.8 of the measured value, and 0.65 to 1.1 for eight in ten. About a quarter of those were measured as diffusivities, which we multiplied by our own heat capacities. For 19 oxide and nitride films the median was 0.8 too, but that range was 0.5 to 1.6, and it predicted the changes between one laboratory's films no better than assuming none. In–Zn and In–Ga–Zn oxides read 0.45 to 0.75, and no oxide of Hf or Zr could be checked. Other temperatures are nearly unchecked, and the cold values can be much lower still, as Si₃N₄'s was at 100 K.", "numerical_tests": "In tests on three to fourteen oxide cells each, other k-points, a higher cutoff or HSE06 moved the value at 300 K by under 2%. Twice the atoms moved Al₂O₃'s by 2%, and SiO₂'s by −1 ± 8%. VASP's force constants, with our own sum, agreed within 3% in two cells.", "cautions": ["Some of these results are doubtful; see the notes after them."], "at_300_k_w_per_m_k": 0.599, "its_standard_error_over_the_cells": 0.02, "by_cell_at_300_k_w_per_m_k": {"1": 0.645, "2": 0.515, "3": 0.582, "4": 0.615, "5": 0.578, "6": 0.657}, "thermal_diffusivity_at_300_k_mm2_per_s": 0.29, "by_temperature_w_per_m_k": {"100 K": 0.333, "150 K": 0.436, "200 K": 0.507, "250 K": 0.559, "300 K": 0.599, "400 K": 0.651, "500 K": 0.683, "600 K": 0.703}, "notes_on_the_results": {"cautions": ["In cells 3 and 6, some interpolated modes away from Γ are imaginary, and are left out."]}}, "minimum_thermal_conductivity": {"method": "Cahill and Pohl's formula, for comparison, with the speeds of sound from Voigt's averages of VASP's r²SCAN+rVV10 elastic constants. For those a learned potential proposed how the ions follow a strain.", "known_error": "For about 75 oxides and nitrides, the value at 300 K was a median 1.0 times the measured one, and 0.7 to 1.6 for eight in ten. Such cells' Young's moduli average about a fifth under the measured ones, so the speeds are probably a tenth low.", "longitudinal_and_transverse_speeds_km_per_s": [3.96, 2.22], "at_300_k_w_per_m_k": 0.74, "at_high_temperature_w_per_m_k": 0.79}, "thermodynamics": {"method": "Our harmonic sums over the same r²SCAN+rVV10 modes of our DFT code, at constant volume.", "known_error": "They weren't checked against measurements. They leave out anharmonicity, expansion, the glass transition and the configurational entropy.", "heat_capacity_j_per_g_k": {"100 K": 0.148, "150 K": 0.216, "200 K": 0.268, "250 K": 0.309, "300 K": 0.34, "400 K": 0.382, "500 K": 0.408, "600 K": 0.424}, "vibrational_entropy_at_300_k_j_per_k_and_mole_of_atoms": 19.8, "zero_point_energy_mev_per_atom": 74.6}, "vibrations": {"method": "Our sums over the same harmonic r²SCAN+rVV10 modes and Allen–Feldman diffusivities of our DFT code, with the cells pooled. A participation ratio is 1 where all atoms share a mode's energy equally.", "known_error": "They weren't checked against measurements. In four cells of various glasses, VASP's wavenumbers agreed within about 5 cm⁻¹ (root mean square). So small a cell describes the lowest band poorly, and overstates a localised mode's participation ratio.", "columns": ["per cent of the modes", "their mean diffusivity in mm²/s", "per cent of the conductivity at 300 K", "their mean participation ratio at Γ", "per cent of the infrared intensity at Γ, by the Born charges of every cell"], "by_wavenumber_per_cm": {"0 to 100": [10.6, 0.52, 26.2, 0.27, 0.5], "100 to 200": [17.6, 0.33, 26.4, 0.39, 3.5], "200 to 300": [16.6, 0.283, 20.0, 0.4, 11.1], "300 to 400": [13.0, 0.232, 11.6, 0.33, 9.7], "400 to 500": [11.0, 0.144, 5.2, 0.23, 9.1], "500 to 600": [7.5, 0.129, 2.7, 0.13, 12.8], "600 to 700": [5.6, 0.184, 2.3, 0.12, 18.5], "700 to 800": [6.5, 0.223, 2.6, 0.17, 23.0], "800 to 900": [4.9, 0.27, 1.8, 0.19, 8.1], "900 to 1000": [5.6, 0.197, 1.2, 0.16, 3.3], "1000 to 1100": [1.1, 0.064, 0.1, 0.07, 0.5]}}, "dielectric_response": {"method": "Perturbation theory in r²SCAN+rVV10 by our DFT code, on a shifted 2×2×2 mesh, with the ions' part from the harmonic modes at Γ. One soft mode can dominate that part in a cell, so these are medians over every cell.", "known_error": "These weren't themselves checked against measurements. In 356 oxide cells both constants were a median 2% above those of a method in VASP, whose static constant erred by about 25% against measured oxides. That one was 1.6 to 1.8 times too high for five of nine films with much La or Zr, and only 0.4 to 0.6 of the four highest measured constants, those of Nb₂O₅, SrTa₂O₆, LaLuO₃ and a bismuth borate.", "electronic_dielectric_constant": 3.64, "static_dielectric_constant": 13.1, "mean_born_charges_e": {"Ge": 3.82, "O": -2.21, "Ta": 5.94}}, "run_times": ["r²SCAN+rVV10 relaxation, perturbation theory with a field and Allen–Feldman sums in our DFT code, 6 runs (96 to 99 atoms): 447 to 618 s each on 16 vCPUs (AMD EPYC)."]}